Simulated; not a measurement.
{"formula": "Ca3MgPd8", "space_group": "R3m", "property": "orbital make-up of the electronic states", "method": {"name": "r²SCAN, with Löwdin's projections of the states", "program": "our DFT code", "known_error": "In our tests on 61 crystals, our DFT code and VASP agreed within 0.05 eV on a centre and 1 point on a share nine times in ten, but another choice of orbitals often changes a share by 10 to 60% of itself, and typically moves a centre by 0.1 eV, or by 0.3 for an early metal's d and 0.7 for a metal's p."}, "notes": ["Our DFT code projects the states on free atoms' orbitals, made orthogonal by Löwdin's method, and our own script averages over energy, so counts and shares are approximate.", "A shell's centre is the mean energy of the middle 80% of its filled states, over all its element's atoms, and its marks are the means around their 10% and 90% points. Its count includes its share of the bonds, so a formally empty shell has one too.", "Energies are from the Fermi level, and states are counted down to −12 eV. A shell may have gaps between its marks, so its centre is a mean and needn't be a level. Weight in a distant band can pull a mark far out, and the centre too.", "Densities of states are of both spins, and are converged to about 5%, except beside narrow peaks and in dips. Those at the Fermi level are averaged over about 0.1 eV, so beside a steep edge they take in its tail.", "The rest of the states lies in shells that aren't named, such as most elements' outer s, or in no orbital, as between the atoms. Most metals' empty p shells aren't projected on, so their neighbours' counts and shares take in part of that weight.", "The empty d shell of Ca is projected on for the shares, and not for the counts.", "The d shell of Ca is wide enough to take in part of the neighbours' states, so its weight at the Fermi level can be too high."], "structure": {"cell": {"a": 5.377, "c": 26.35}, "sites": [["Ca", "3a", 0, 0, 0], ["Ca", "3a", 0, 0, 0.1269], ["Ca", "3a", 0, 0, 0.5062], ["Mg", "3a", 0, 0, 0.6297], ["Pd", "3a", 0, 0, 0.3147], ["Pd", "3a", 0, 0, 0.8151], ["Pd", "9b", 0.1663, 0.8337, 0.8995], ["Pd", "9b", 0.1676, 0.8324, 0.3972]], "relaxed_in": "r²SCAN", "starting_structure": "a calculated one from the Alexandria database"}, "values": {"filled_shells": {"Pd 4d": {"electrons_per_atom": 9.5, "centre_eV": -2.8, "lower_mark_eV": -4.4, "upper_mark_eV": -1.2}}, "states_at_the_fermi_level_per_eV_per_atom": 0.6, "mean_states_per_eV_per_atom_in_ranges_from_the_fermi_level": {"−1.5 to 0 eV": 0.71, "−0.3 to 0 eV": 0.56, "0 to 0.3 eV": 0.5, "0 to 1.5 eV": 0.4}, "shares_at_the_fermi_level_percent": {"Pd 4d": 65, "Ca 3d": 9, "the rest": 26}, "states_at_the_fermi_level_per_eV_per_atom_of_its_element": {"Ca 3d": 0.23, "Pd 4d": 0.58}}, "ground_state": {"method": "r²SCAN", "program": "our DFT code", "energy_above_hull_meV_per_atom": 45, "magnetic_order": "none"}, "notes_on_the_results": {"notes": ["Within 1.5 eV of the Fermi level the density of states, per eV and atom and averaged over about 0.1 eV, is highest (1.80) at the lower end of that range. Within 1.5 eV of the Fermi level it is lowest (0.28) at +0.70 eV."]}, "run_times": {"this_property": ["Our DFT code, r²SCAN single point with density of states, 2 runs (12 atoms, 8×8×8 k-mesh, 14×14×14 k-mesh for the density of states): 97 s to 2.6 min each on 16 vCPUs (Intel Xeon).", "Of these, the runs added for the analysis of the shells (methods run: r²SCAN) used 42 vCPU-minutes.", "Of these, the runs added for the analysis of the Fermi level (methods run: r²SCAN) used 26 vCPU-minutes.", "A calculation may also rest on runs that weren't added for it."]}}